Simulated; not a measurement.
{"formula": "Na2YNpTe4", "space_group": "P2/m", "property": "effective masses", "method": {"name": "r²SCAN+rVV10 without spin–orbit coupling or phonons, as the bare bands' conductivity masses, averaged over each edge's carriers at 300 K", "program": "The DFT code and BoltzTraP2 26.3.1", "known_error": "We have no test on magnets or on f bands, whose masses depend strongly on the functional."}, "notes": ["A carrier's mass is the harmonic mean over directions.", "The distance to the next band is the least at one k-point, among the states within 0.1 eV of the edge.", "The moments are held in their order, which a real crystal may have lost at 300 K. Another order, even of nearly the same energy, can halve or double a heavy mass.", "In reality an actinide's 5f bands are much changed by spin–orbit coupling and by correlation, which are left out, so the figures for any edge that is made of them are only a rough guide.", "The remaining notes are on the crystal's structure and ground state.", "A partly filled 5f shell has several states in r²SCAN, and a calculation can end in one that is up to 0.1 eV per atom above the lowest, with another gap and another ranking of the magnetic orders.", "The ground state's moments on neptunium are the spins alone, without the orbital moments that spin–orbit coupling brings. The real moments on neptunium, and their order, may be quite different, or they may vanish.", "The ground state's two gaps alone don't show whether spin–orbit coupling has inverted the bands.", "With moments on an open 5f shell, the gap in r²SCAN+rVV10 was typically one to two thirds of HSE06's in our tests, both without spin–orbit coupling, which may narrow them.", "With spin–orbit coupling a gap in r²SCAN+rVV10 is usually too narrow, unless the bands are inverted, so it needn't be nearer the real one than the gap without.", "r²SCAN+rVV10 can choose the wrong magnetic order, or give one to a crystal that really has none."], "caution": "Some of these results are doubtful; see the notes after them.", "structure": {"cell": {"a": 7.741, "b": 4.455, "c": 7.846, "beta": 109.06}, "sites": [["Na", "1a", 0, 0, 0], ["Na", "1e", 0.5, 0.5, 0], ["Y", "1f", 0, 0.5, 0.5], ["Np", "1g", 0.5, 0, 0.5], ["Te", "2m", 0.2401, 0, 0.7368], ["Te", "2n", 0.2469, 0.5, 0.2596]], "relaxed_in": "r²SCAN+rVV10", "starting_structure": "a calculated one from the Alexandria database"}, "values": {"electron_mass_mₑ": 0.53, "electron_masses_by_direction_mₑ": {"at 4° from a": 0.42, "along b": 0.53, "at 4° from the normal to the ab plane": 0.7}, "electron_density_of_states_mass_mₑ": 0.99, "effective_density_of_conduction_states_at_300_K_per_cm3": 2.5e+19, "distance_to_the_next_conduction_band_of_its_spin_eV": 0.0, "hole_mass_mₑ": 1.1, "hole_masses_by_direction_mₑ": {"at 8° from a": 0.53, "along b": 1.6, "at 8° from the normal to the ab plane": 3.9}, "hole_density_of_states_mass_mₑ": 1.2, "effective_density_of_valence_states_at_300_K_per_cm3": 3.4e+19, "distance_to_the_next_valence_band_of_its_spin_eV": 0.11}, "ground_state": {"method": "r²SCAN+rVV10", "program": "dft", "energy_above_hull_meV_per_atom": 2, "magnetic_order": "antiferromagnetic", "kind_of_order_is_decided_in_this_method": false}, "notes_on_the_results": {"notes": ["Spin–orbit coupling, which is left out, takes much of r²SCAN+rVV10's gap, so the real masses may be far from these, and even several times lighter.", "The magnetic cell is twice as large as the crystal's primitive cell. That folds the bands, so the next band can be the same one, brought from another wavevector.", "The remaining notes are on the crystal's structure and ground state.", "Its orders lie further apart than couplings of spins could put them, mostly by their fillings of the 5f orbitals, so the order is in doubt."]}, "run_times": {"this_property": ["r²SCAN+rVV10 single point with band energies, 6 runs (16 atoms, 72 k-points, spin-polarised): from 45 s (bands at 37 k-points) to 6.7 min (bands at 320 k-points) on 16 vCPUs, summing to 23 min.", "BoltzTraP2, band interpolation and Boltzmann transport (16 atoms, 14 bands, 775 irreducible k-points): 30 s on 4 vCPUs (AMD EPYC).", "Together these used 6.0 vCPU-hours."]}}